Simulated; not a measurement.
{"molecule": "SiMe2(NMe2)", "what": "The cross section and rate for the ionisation of (dimethylamido)dimethylsilicon by electrons, with its polarisability, in the gas", "formula": "C4H12NSi", "ligands": {"Me": "methyl", "NMe2": "dimethylamido"}, "about": "Each species is calculated as one molecule in vacuum, in its lowest form found. Molecules are chosen to fill series, and some have never been made.", "series": ["The ions of MMe2(NMe2), in the gas", "The ions of Si(NMe2)X2, in the gas", "The ions of SiMe2X, in the gas", "The ions of SiMeₙ(NMe2), in the gas", "The ions of SiMe₃₋ₙ(NMe2)ₙ, in the gas", "The ions of SiMe2(NMe2)ₙ, in the gas"], "method": {"structure": "The lowest form found of the neutral, a doublet, from starts that the learned potential OrbMol-v2 proposed. It was relaxed in ωB97X-D3(BJ), in PySCF.", "cross_section": "The binary-encounter-Bethe (BEB) model of Kim and Rudd (Phys. Rev. A 50, 3954), a formula with no fitted constant, on the binding and kinetic energies of Hartree–Fock orbitals from PySCF 2.15.1. Those are in def2-TZVP. The level with the largest share (97%) of the orbital that ωB97X-D3(BJ)'s ion lacks is moved to ωB97M-V's vertical ionisation energy, as is any that lies above that, and the others keep Hartree–Fock's energies, which are often too deep. The rates depend strongly on those levels, so they're rougher than the peak. It's the total over all the ions that a collision gives, but leaves out excitation followed by autoionisation. Orbitals of like energies are listed together. Atoms beyond Ne have that basis uncontracted, and SBKJC core potentials, after Huo and Kim (Chem. Phys. Lett. 319, 576). Ionisation from those cores is left out.", "on_G₀W₀'s_levels": "The same sum, on ωB97X-D3(BJ)'s orbitals in that basis, with their binding energies from PySCF's G₀W₀ (density-fitted, by analytic continuation), and with no level moved. Each estimates a band of the photoelectron spectrum, without spin–orbit coupling, though beyond about 20 eV a real band often breaks up into satellites. Levels that DFT puts deeper than 40 eV only keep DFT's energies, and are marked so. A level's make-up is Löwdin's, in the free atoms' orbitals. Each spin has levels of its own, which only roughly stand for the ion's multiplets.", "dipole_and_polarisability": "ωB97M-V without its VV10 term, in PySCF, with all electrons in x2c-TZVPPall and diffuse functions. The polarisability is the electronic part alone, from the dipole in small static fields."}, "checks_against_measurements": ["On 13 measured peak cross sections of main-group molecules (etchants, CO2 and halides of Si, Ga, Ge and Sn), BEB on Hartree–Fock's levels is off by a mean of 1.54 Å² (20.6%), and it misses the limits that were set beforehand (20% in values, 50% in their differences, and 85% of those with the right sign). Its mean signed error is -9.8%, and its largest is 3.71 Å². Its differences between related molecules are 38% off, and 10 of the 11 that are clearly not zero have the right sign. On those 13, BEB on G₀W₀'s levels is off by 22.7%, and misses the limits too. On 7 more (alcohols, oxides of nitrogen and C2H2), which are too few to judge, the two are off by 12.5% and 20.6%, or 16.1% and 19.5% with a rough value for SiMe4.", "The rates, and the cross sections away from the peak, aren't checked.", "On 240 measured photoelectron bands up to 20 eV, of 50 small closed-shell molecules with no metal (matched in order), G₀W₀ is off by a mean of 0.24 eV (1.6%) and at most 1.0 eV, which passes the limit of 3% that was set beforehand. On 58 measured first bands of closed shells, many with heavy atoms, G₀W₀ is off by a mean of 0.15 eV (1.3%) and at most 0.5 eV, which passes the limit of 3% that was set beforehand. Radicals' aren't checked.", "On 16 measured polarisabilities (of hydrides, halides, three metallocenes and OsO4), ωB97M-V is off by a mean of 0.31 Å³ (3.6%), which passes the limit of 6% that was set beforehand, as do its trends. It had no case like this one, so this counts as unchecked."], "vertical_ionisation_energy_eV": {"ωB97M-V": 6.34, "PBE0-D3(BJ)": 6.45, "r²SCAN-D4": 6.41, "B2GP-PLYP-D3(BJ)": 6.36, "CCSD(T)": 6.38}, "Hartree–Fock_orbitals_[binding_eV,kinetic_eV,electrons]": [[7.6, 25.6, 1, "moved to the ionisation energy"], [9.6, 38.2, 1], [10.6, 34.4, 1], [11.6, 28.3, 1], [11.9, 28.6, 1], [12.6, 34.9, 1], [12.9, 35.7, 1], [13.8, 32.2, 2], [14.6, 26.8, 8], [15.1, 24.0, 2], [15.6, 22.7, 1], [16.1, 21.8, 1], [16.4, 33.0, 2], [16.9, 26.2, 2], [18.2, 28.2, 2], [23.0, 37.3, 2], [24.9, 33.7, 2], [25.8, 29.8, 2], [25.9, 36.2, 2], [32.4, 46.1, 2], [305.4, 435.9, 8], [422.7, 601.8, 2]], "BEB_cross_section_Å²": {"8 eV": 0.379, "10 eV": 0.824, "12 eV": 1.39, "15 eV": 2.7, "20 eV": 6.43, "30 eV": 11.9, "50 eV": 16.3, "70 eV": 17.1, "100 eV": 16.5, "200 eV": 12.9, "500 eV": 7.44, "1000 eV": 4.48}, "its_peak": {"eV": 71, "Å²": 17.1}, "BEB_rate_coefficient_for_Maxwellian_electrons_m³_per_s": {"kT = 2 eV": {"value": 1.1e-15, "with_the_methods'_highest_and_lowest_ionisation_energies": [9.9e-16, 1.1e-15]}, "kT = 3 eV": {"value": 5.3e-15, "with_the_methods'_highest_and_lowest_ionisation_energies": [5.1e-15, 5.3e-15]}, "kT = 5 eV": {"value": 2.6e-14, "with_the_methods'_highest_and_lowest_ionisation_energies": [2.6e-14, 2.6e-14]}, "kT = 10 eV": {"value": 1.2e-13, "with_the_methods'_highest_and_lowest_ionisation_energies": [1.2e-13, 1.2e-13]}}, "on_G₀W₀'s_levels": {"G₀W₀_levels_[binding_eV,kinetic_eV,electrons,make-up]": [[6.8, 26.2, 1, "44% Si 3p, 21% N 2p"], [8.8, 38.0, 1, "63% N 2p"], [9.5, 35.3, 1, "51% N 2p"], [10.9, 29.0, 1, "69% C 2p"], [11.1, 29.2, 1, "69% C 2p"], [11.9, 36.5, 2, "39% C 2p, 30% N 2p"], [13.1, 32.5, 2, "55% C 2p, 37% H 1s"], [13.9, 27.5, 8, "58% C 2p, 36% H 1s"], [14.2, 24.3, 2, "58% C 2p, 34% H 1s"], [14.8, 22.4, 2, "58% C 2p, 24% H 1s"], [15.3, 34.1, 2, "48% C 2p, 28% N 2p"], [15.6, 26.2, 2, "51% C 2p, 24% H 1s"], [16.8, 28.8, 2, "38% C 2p, 28% N 2p"], [20.5, 38.3, 2, "30% H 1s, 25% C 2s"], [22.0, 34.7, 2, "52% C 2s, 38% H 1s"], [22.6, 30.1, 2, "49% C 2s, 34% H 1s"], [23.0, 37.3, 2, "47% C 2s, 31% H 1s"], [27.7, 46.8, 2, "44% N 2s, 24% C 2s"], [279.5, 435.5, 8, "99% C 1s", "DFT's"], [391.7, 601.4, 2, "100% N 1s", "DFT's"]], "BEB_cross_section_Å²": {"8 eV": 0.238, "10 eV": 0.738, "12 eV": 1.47, "15 eV": 3.27, "20 eV": 7.61, "30 eV": 13.7, "50 eV": 18.2, "70 eV": 19.0, "100 eV": 18.1, "200 eV": 14.1, "500 eV": 8.08, "1000 eV": 4.86}, "its_peak": {"eV": 69, "Å²": 19.0}, "BEB_rate_coefficient_for_Maxwellian_electrons_m³_per_s": {"kT = 2 eV": 9.7e-16, "kT = 3 eV": 5.6e-15, "kT = 5 eV": 3e-14, "kT = 10 eV": 1.4e-13}, "agreement": "Its first level, at 6.77 eV, is 7% above ωB97M-V's vertical ionisation energy. Its peak is 11% above that on Hartree–Fock's levels, and its rate at kT = 3 eV is 6% above theirs."}, "in_ωB97M-V": {"dipole_moment_D": 0.95, "mean_polarisability_Å³": 14.5}, "atoms_in_ωB97X-D3(BJ)_Å": "Si 0.000 0.000 0.000; C -0.391 1.227 1.375; H 0.539 1.730 1.685; H -1.097 1.997 1.020; H -0.818 0.748 2.269; C 0.920 0.888 -1.383; H 0.272 1.644 -1.858; H 1.797 1.404 -0.960; H 1.287 0.205 -2.163; C -2.588 -1.002 0.237; N -1.493 -0.619 -0.634; C -1.556 -1.272 -1.928; H -3.558 -0.734 -0.221; H -2.602 -2.091 0.438; H -2.518 -0.480 1.202; H -0.722 -0.949 -2.567; H -2.497 -1.011 -2.446; H -1.515 -2.375 -1.843", "run_times": ["ωB97X-D3(BJ) relaxations of a neutral species, with its vibrations, and its single points in four functionals and with spin–orbit coupling, and its ions at that structure, its Hartree–Fock orbitals and its dipole in small fields, in PySCF (18 atoms): 942 s on 8 vCPUs (AMD EPYC).", "ωB97X-D3(BJ) single points of a neutral and its cation, with the neutral's Hartree–Fock orbitals and G0W0 levels, in PySCF (18 atoms): 103 s on 4 vCPUs (AMD EPYC)."]}